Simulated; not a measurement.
{"step": "MoCp2* + O* → Mo(cyclo[CCHCHCHCH])(Cp)* + OH*", "abbreviations": {"Cp": "cyclopentadienyl, C5H5"}, "face": "Mo(321)", "about": "Part of a network of reactions for the thermal atomic layer deposition of Mo on itself. The slab was cut from the crystal at rev-vdW-DF2's lattice (a = 3.149 Å), and is 8.2 Å thick, with its lowest 45% of atoms held. It has narrow (110) terraces, between close-packed steps. In rev-vdW-DF2's tests of this slab with Cl, CO and an adatom, a finer k-mesh than the energies' moved an energy of adsorption by up to 0.02 eV (0.9%), a wider cell (where the site was the same) by 0.010 eV (0.5%), and more held layers by 0.007 eV (0.4%), where the percentages are of those energies' mean size.", "method": "Plane-wave PAW DFT in our DFT code. rev-vdW-DF2 made the structures and vibrations, from starts that learned potentials proposed, and r²SCAN+rVV10, optB88-vdW and RPBE are single points on those structures. optB88-vdW is close kin to rev-vdW-DF2, so their agreement shows little, and RPBE has no dispersion, so it binds large fragments too weakly. A star marks what is adsorbed. Each fragment is alone in its cell on a clean face, where a film that grows is crowded and rough. Energies are electronic, with no zero-point energy unless they say so. The slab is Mo99, with its lowest 45 atoms held, in a cell of 1.67 nm² by 25 Å, with a dipole correction. Its k-mesh is 2×2 shifted for structures and 2×2 shifted for energies, which are extrapolated from a Gaussian smearing of 0.2 eV. Each energy had a search for lower electronic states. rev-vdW-DF2's also tested for a magnet, and the other methods have spin only where it found one. Wavenumbers are with the slab held still, so by the reduced mass the stretch of a bond to one of its atoms is too low, by up to about half where that atom is much the lighter. Reactants and products are each at their lowest found, and apart, from runs that aren't among those timed here. Atoms count as bonded within 1.22 times the sum of their covalent radii plus 0.1 Å, and hollows of different stacking aren't told apart.", "search": "The learned potential PET-MAD began 18 scans and 40 guesses with the bonds half made, and refined the lowest, which it also tried at 24 other places. Another learned potential climbed from 32 copies of the lowest tops. A second search began from a low pose of MoCp2* that DFT had relaxed. DFT tried 2 of the lowest paths, and a lower one may exist. Moves between sites and conformers are taken to be faster than the step. One calculator jumped between all these structures, which is the likely cause of any warning on its trajectory's energy.", "known_errors": ["Against 15 barriers of small molecules on Ru, Rh, Ir and NiAl, derived from measurements (three are those of functionals that match molecular beams, one of them RPBE), the mean absolute error was 0.41 eV (46% of the mean size) in rev-vdW-DF2, 0.50 (55%) in r²SCAN+rVV10, 0.35 (39%) in optB88-vdW and 0.16 (18%) in RPBE. On average rev-vdW-DF2 put the 7 from the gas 0.56 eV (77%) too low, the 5 splittings on the surface 0.29 eV (31%) too low and the 3 recombinations 0.28 eV (22%) too high. In rev-vdW-DF2, 29 differences between them of over 0.2 eV (0.87 on average) were 58% off, and 86% had the right sign. So rev-vdW-DF2 missed our pass mark (0.2 eV and 25%, with differences under 50% off and 85% right in sign). RPBE met it. Trends between faces are barely tested. No measured case had a halogen, a precursor or a large ligand, or was on Mo or a silicide.", "In all 26 whole reactions that were checked against tabulated enthalpies (of metal halides, carbonyls and RuO₄), all four methods put the way from the gaseous precursor to the film too far uphill, by a mean 1.6 to 1.9 eV a molecule (47% to 57% of the mean size). Their spread doesn't show this error, and how it's shared among the steps is unknown.", "A random 162 steps were searched again on PET-MAD alone, about three times as hard and from another seed. In rev-vdW-DF2 its top was over 0.1 eV lower (about 14% of a typical barrier) in 24, and that much higher in 11. Only 10 of the lower ones were converged saddles that lead to the products, and those were at most 0.5 eV lower.", "As a test of the program alone, VASP made r²SCAN+rVV10 single points on the same structures for 1099 steps of smaller fragments without spin. Its barriers differed from our DFT code's by a mean 0.004 eV (0.6% of their mean size), and by at most 0.03."], "outcome": "The top is a saddle that was converged on DFT's forces, with a negative curvature along its mode. DFT relaxations from its two sides gave the structures before and after it. Those could stop at 0.05 eV/Å, so either may be a shelf and no true minimum.", "top_above_the_reactants_eV": {"rev-vdW-DF2": 1.57, "r²SCAN+rVV10": 1.72, "optB88-vdW": 1.78, "RPBE": 1.81, "range": "0.24 eV, 14% of their mean size (0.21 eV without RPBE)"}, "reaction_energy_eV": {"rev-vdW-DF2": 0.2, "r²SCAN+rVV10": 0.29, "optB88-vdW": 0.05, "RPBE": -0.35, "range": "0.64 eV, 288% of their mean size (0.24 eV without RPBE)", "signs": "differ, but only by RPBE's"}, "rates": {"about": "By transition-state theory, at kT/h over the highest in free energy of the top and the two sides, with no tunnelling, diffusion or count of equivalent paths. Where two fragments meet, a constant is per site, and is to be multiplied by both coverages. The adsorbate's atoms vibrate harmonically on a rigid slab, with imaginary modes and those under 50 cm⁻¹ raised to that, which understates the entropy of what is loosely bound.", "°C": [200, 300, 400], "forward": {"rev-vdW-DF2_zero_point_change_to_the_top_eV": -0.23, "rev-vdW-DF2_prefactor_over_the_top_at_300_°C_per_s": "2.2e+12", "log10_rate_constant_per_s": {"rev-vdW-DF2": [-2.0, 0.6, 2.4], "r²SCAN+rVV10": [-3.6, -0.8, 1.2], "optB88-vdW": [-4.3, -1.4, 0.7], "RPBE": [-4.6, -1.6, 0.5], "range": [2.6, 2.2, 1.9], "range_without_RPBE": [2.3, 2.0, 1.7]}}, "backward": {"rev-vdW-DF2_zero_point_change_to_the_top_eV": -0.3, "rev-vdW-DF2_prefactor_over_the_top_at_300_°C_per_s": "3.2e+11", "log10_rate_constant_per_s": {"rev-vdW-DF2": [0.1, 2.1, 3.5], "r²SCAN+rVV10": [-0.5, 1.6, 3.1], "optB88-vdW": [-3.8, -1.1, 0.8], "RPBE": [-8.3, -4.8, -2.4], "range": [8.4, 6.9, 5.9], "range_without_RPBE": [3.9, 3.2, 2.7]}}}, "in_rev-vdW-DF2": {"apart": {"MoCp2*": "Mo to 6 Mo; C to 2 Mo (×2); C to 1 Mo (×5); C to 3 Mo (×2); H to 1 Mo (×2)", "O*": "O to 3 Mo", "Mo(cyclo[CCHCHCHCH])(Cp)*": "Mo to 6 Mo; C to 1 Mo (×5); C to 2 Mo (×2)", "OH*": "O to 2 Mo"}, "along_the_path": {"before": {"eV_against_the_top_on_the_structures_mesh": -0.91, "parting_C8–H9_Å": 1.12, "forming_H9–O22_Å": 2.18, "bonded": "Mo to 6 Mo; C to 1 Mo (×4); C to 3 Mo (×4); H to 1 Mo (×4); O to 2 Mo"}, "top": {"eV_against_the_top_on_the_structures_mesh": 0.0, "parting_C8–H9_Å": 1.51, "forming_H9–O22_Å": 1.25, "bonded": "Mo to 6 Mo; C to 1 Mo (×4); C to 3 Mo (×4); H to 1 Mo (×4); O to 2 Mo"}, "after": {"eV_against_the_top_on_the_structures_mesh": -0.75, "parting_C8–H9_Å": 2.95, "forming_H9–O22_Å": 0.97, "bonded": "Mo to 6 Mo; C to 1 Mo (×4); C to 3 Mo (×4); H to 1 Mo (×3); O to 2 Mo"}}, "at_the_top": {"bonds_to_the_slab_Å": {"Mo1–Mo(s)": [2.63, 2.85, 2.86, 2.87, 2.89, 3.27], "C2–Mo(s)": [2.35], "C6–Mo(s)": [2.29], "C8–Mo(s)": [2.19, 2.42, 2.42], "H9–Mo(s)": [1.97], "C10–Mo(s)": [2.3, 2.41, 2.54], "H11–Mo(s)": [2.09], "C12–Mo(s)": [2.54], "C14–Mo(s)": [2.35, 2.46, 2.51], "H15–Mo(s)": [2.02], "C16–Mo(s)": [2.29, 2.38, 2.49], "H17–Mo(s)": [1.99], "C18–Mo(s)": [2.38], "O22–Mo(s)": [1.99, 2.1]}, "own_bonds_Å": {"Mo1–C2": 2.35, "Mo1–C4": 2.13, "C2–C4": 1.46, "Mo1–C6": 2.5, "C4–C6": 1.45, "C6–C8": 1.5, "C2–C10": 1.52, "C8–C10": 1.52, "C10–H11": 1.15, "Mo1–C12": 2.37, "C12–C14": 1.5, "C14–H15": 1.16, "C14–C16": 1.56, "C16–H17": 1.17, "Mo1–C18": 2.4, "C16–C18": 1.5, "Mo1–C20": 2.2, "C12–C20": 1.43, "C18–C20": 1.44, "H9–O22": 1.25}, "bader_charge_e": -2.91, "bader_charges_e": {"Mo1": 0.71, "C2": -0.3, "C4": -0.18, "C6": -0.28, "C8": -0.56, "C10": -0.39, "C12": -0.23, "C14": -0.38, "C16": -0.39, "C18": -0.28, "C20": -0.14, "O22": -1.07}, "work_function_eV": {"clean": 4.46, "with_it": 3.99}, "d_band_centre_of_the_bonded_atoms_when_clean_eV": -0.19, "largest_move_of_a_slab_atom_Å": 0.19, "wavenumbers_cm-1": "1545i 93 127 161 175 183 211 216 223 248 258 273 276 288 304 343 355 409 516 534 540 545 572 683 697 707 719 732 754 774 800 817 844 846 853 867 877 916 941 996 999 1010 1012 1028 1033 1045 1065 1102 1191 1194 1231 1255 1266 1278 1300 1323 1504 2222 2294 2441 2963 2972 2992 3042 3055 3103", "structure_Å": "Mo1 0.00 0.00 1.00; C2 -2.28 0.01 1.56; H3 -2.83 0.88 1.95; C4 -1.37 -0.66 2.49; H5 -1.27 -0.41 3.55; C6 -1.18 -2.00 1.94; H7 -0.72 -2.78 2.56; C8 -2.29 -2.34 0.99; H9 -3.27 -3.36 1.53; C10 -3.04 -1.03 0.76; H11 -4.12 -1.13 1.13; C12 1.01 1.98 1.80; H13 0.50 2.89 2.14; C14 2.15 2.06 0.83; H15 2.87 2.93 1.09; C16 2.93 0.73 1.05; H17 3.99 1.02 1.46; C18 2.14 -0.03 2.08; H19 2.61 -0.83 2.67; C20 1.16 0.85 2.66; H21 0.73 0.75 3.66; O22 -3.84 -4.47 1.55; Mo(s) 2.18 0.76 -1.32; Mo(s) -0.18 -0.64 -1.54; Mo(s) -2.19 0.94 -0.60; Mo(s) 0.15 2.38 -0.56; Mo(s) -0.10 -2.73 0.06; Mo(s) 2.34 -1.38 0.12; Mo(s) -2.56 -2.01 -1.39; Mo(s) -2.41 -4.30 0.02; Mo(s) -4.66 -0.36 -0.74; Mo(s) 2.56 3.76 -0.73; Mo(s) 4.81 -0.01 -0.02; Mo(s) -4.80 -5.47 0.13"}}, "notes": ["Whatever has over nine atoms other than H is in a wider cell than the rest. Each energy is taken against its own cell's clean slab."], "doubts": ["Some of these results are doubtful; see the notes after them."], "notes_on_the_results": {"doubts": ["MoCp2* has a ring that lies on the slab, and holds its Mo by only one carbon, so it's well on the way to splitting.", "Mo(cyclo[CCHCHCHCH])(Cp)* has a ring that lies on the slab, and holds its Mo by only one carbon, so it's well on the way to splitting."]}, "run_times": ["a search for a fragment's poses with the learned potential PET-MAD (120 atoms): 1,013 s on 16 vCPUs (AMD EPYC).", "a search for a step's saddles with the learned potential PET-MAD, 2 runs (121 atoms): 1,589 to 1,858 s each on 16 vCPUs (AMD EPYC).", "rev-vdW-DF2 search for a saddle and its ends in our DFT code, with the learned potential PET-MAD choosing the steps, 2 runs (121 atoms): 1,268 to 1,484 s each on 16 vCPUs (AMD EPYC).", "rev-vdW-DF2 relaxation of a slab in our DFT code (99 atoms): 82 s on 16 vCPUs (AMD EPYC).", "rev-vdW-DF2 single point on a slab in our DFT code, with a search for lower electronic states, 3 runs (99 to 121 atoms): 57 to 800 s each on 16 vCPUs (AMD EPYC).", "r²SCAN+rVV10 single point on a slab in our DFT code, with a search for lower electronic states, 2 runs (99 to 121 atoms): 197 to 383 s each on 16 vCPUs (AMD EPYC).", "optB88-vdW single point on a slab in our DFT code, with a search for lower electronic states, 2 runs (99 to 121 atoms): 71 to 90 s each on 16 vCPUs (AMD EPYC).", "RPBE single point on a slab in our DFT code, with a search for lower electronic states, 2 runs (99 to 121 atoms): 51 to 54 s each on 16 vCPUs (AMD EPYC).", "searches for saddles and their ends with a learned potential, and not DFT (121 atoms): 16 s on one shared H100.", "rev-vdW-DF2 force constants of an adsorbate by finite differences in our DFT code, 4 runs (121 atoms): 1,262 to 2,477 s each on 16 vCPUs (Intel Xeon)."]}